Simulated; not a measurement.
{"formula": "SrIrTeO6", "space_group": "P312", "property": "band gap and magnetic moments under pressure", "method": {"name": "r²SCAN, from cells of slightly less and more volume with the shape and atoms relaxed, at 0 K", "program": "The DFT code (and the DFT code for the ground state's spin–orbit coupling)", "known_error": "In our tests of r²SCAN on nine mostly stiff crystals without moments, the gap's dE/d ln V was on average 1.0 eV from the measured one and its dE/dP 7 meV per GPa, though a soft crystal's error per GPa can be many times that, and those tests say nothing of a magnet's slopes."}, "notes": ["The slopes leave out spin–orbit coupling, which can change them.", "The remaining notes are on the crystal's structure and ground state.", "The magnetic orders were compared without spin–orbit coupling, which is strong on Ir, and can change which is lowest.", "r²SCAN can choose the wrong magnetic order, or give one to a crystal that really has none."], "caution": "Some of these results are doubtful; see the notes after them.", "values": {"gap_slope_with_pressure_meV_per_GPa": -4.3, "gap_slope_with_log_volume_eV": 0.4, "least_direct_gap_slope_with_log_volume_eV": 0.13, "log_moment_slope_with_log_volume": 0.1, "hydrostatic_bulk_modulus_GPa": 94.0}, "structure": {"cell": {"a": 5.256, "c": 5.368}, "sites": [["Sr", "1a", 0, 0, 0], ["Ir", "1d", "1/3", "2/3", 0.5], ["Te", "1f", "2/3", "1/3", 0.5], ["O", "6l", 0.3753, 0.0071, 0.7008]], "relaxed_in": "r²SCAN", "starting_structure": "a calculated one, made by putting other elements into a structure from the Materials Project or the Crystallography Open Database and relaxing it with the learned potential PET-OMat"}, "ground_state": {"method": "r²SCAN", "program": "The DFT code, and the DFT code for spin–orbit coupling, in r²SCAN's locally collinear form", "energy_above_hull_meV_per_atom": 28, "band_gap_eV": 0.43, "band_gap_with_spin_orbit_eV": 0.42, "magnetic_order": "antiferromagnetic", "kind_of_order_is_decided_in_this_method": false}, "notes_on_the_results": {"notes": ["With 2% less and more volume (steps of 0.02 in ln V), and the shape and atoms relaxed, in the same magnetic order, the pressure changes by +1.96 and −1.80 GPa, which is a bulk modulus of 94.0 GPa. Each 1% of volume changes a by 0.15% and c by 0.70%.", "The r²SCAN gap changes by −8 meV when squeezed and by +8 meV when stretched, so dE/d ln V is 0.40 eV and dE/dP is −4.3 meV per GPa.", "The least direct gap changes by −3 meV when squeezed and by +2 meV when stretched, so its dE/d ln V is 0.13 eV and its dE/dP is −1.4 meV per GPa.", "The integral of the spin density's size, which is 0.12 μB per atom, changes by −0.21% when squeezed and by +0.20% when stretched, so d ln m/d ln V is 0.10.", "A slope of under 1 eV in the volume is within the method's error, so even its sign is unsure.", "The remaining notes are on the crystal's structure and ground state.", "The magnetic order is undecided, since the lowest states are too close to rank with confidence.", "A distortion to a lower symmetry strains the crystal by up to 1.5% and shifts atoms by up to 0.05 Å, which is averaged out in the structure that is given.", "Without a U, the gap in r²SCAN of a compound with moments on an open d shell can be several times too narrow.", "The two runs' gaps are 0.42 eV with the coupling and 0.45 eV without it. The gap with the coupling is given as it stands, so its difference from the ground state's own gap includes the change of PAW data. The spins' common axis was held where it started, and another may be lower in energy.", "With spin–orbit coupling, Ir's spin density can point many ways within each atom, and r²SCAN has no unique form for that. The run with it takes the locally collinear form, which follows the spin's direction at each point. The gap and Ir's spin can depend strongly on that choice, and on the code. The projected form, which is the DFT code's default and takes only the spin along one axis, tends to give narrower gaps, and the multicollinear form wider ones. None is known to be the most accurate."]}, "run_times": {"this_property": ["r²SCAN relaxation in a fixed cell, 7 runs (18 atoms, 147 k-points, spin-polarised): from 21 s (1 step) to 73 s (8 steps) on 16 vCPUs (AMD EPYC), summing to 5.5 min.", "r²SCAN single point with band energies, 3 runs (18 atoms, 147 k-points, bands at 59 k-points, spin-polarised): 26 to 36 s each on 16 vCPUs (AMD EPYC), summing to 93 s.", "Together these used 1.9 vCPU-hours."]}}